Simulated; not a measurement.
{"formula": "YAsO4", "space_group": "I4_1/amd", "property": "relaxed structure and ground state", "method": {"name": "BLYP", "program": "dft", "in_general": "The crystal is relaxed with density functional theory in a plane-wave PAW code, using BLYP, a GGA functional, with spin. DFT starts from a learned potential's guess (PET-MAD or PET-OMat) where that lies near the starting structure, and from the starting structure too where the guess goes far. A few collinear magnetic orders are tried wherever a moment survives, and the relaxation keeps the starting symmetry unless such an order lowers it. All this is at 0 K, for perfectly ordered crystals, without zero-point energy, spin–orbit coupling, a Hubbard U or long-range dispersion forces."}, "values": {"volume_Å3_per_atom": 13.85, "density_g_per_cm3": 4.55, "formation_energy_eV_per_atom": -2.416, "band_gap_eV": 3.67, "least_direct_gap_eV": 3.67, "magnetic_order": "none"}, "structure": {"origin_choice": 2, "cell": {"a": 7.204, "c": 6.405}, "sites": [["Y", "4a", 0, 0.75, 0.125], ["As", "4b", 0, 0.25, 0.375], ["O", "16h", 0, 0.0698, 0.1988]], "relaxed_in": "BLYP", "starting_structure": "a calculated one from the Materials Project", "before_relaxation": {"space_group": "I4_1/amd", "origin_choice": 2, "cell": {"a": 7.068, "c": 6.311}, "sites": [["Y", "4a", 0, 0.75, 0.125], ["As", "4b", 0, 0.25, 0.375], ["O", "16h", 0, 0.0682, 0.2]]}}, "notes_on_the_results": {"notes": ["Relaxed YAsO₄: space group I4_1/amd, 12 atoms in the primitive cell, 13.85 Å³ per atom, 4.55 g/cm³", "Neighbours: Y has 8 O (4 at 2.35 and 4 at 2.45 Å). As has 4 O at 1.72 Å [AsO₄ tetrahedron, angles 98 to 115°]. O has 1 As at 1.72 Å and 2 Y at 2.35 and 2.45 Å. The shortest Y–Y distance is 3.94 Å.", "Formation energy: −2.416 eV per atom, from hcp Y (space group P6_3/mmc), grey As (space group R-3m) and O₂ molecules.", "Magnetism: no moments survive from a start with parallel spins.", "Band gap (BLYP): 3.67 eV, direct, at Γ. The valence bands are as high at a point near k = (0, 0, 0.21), to within 0.01 eV. Here k is in the reciprocal axes of the conventional cell."]}, "run_times": {"this_calculation": ["BLYP single point, 2 runs (12 atoms): 5 s (4×4×4 k-mesh, spin-polarised) and 7 s (6×6×6 k-mesh) on 4 vCPUs (AMD EPYC).", "BLYP relaxation (12 atoms, 4×4×4 k-mesh, 7 steps): 7 s on 4 vCPUs (AMD EPYC).", "BLYP single point with band energies, 2 runs (12 atoms, 4×4×4 k-mesh): 3 s (bands at 9 k-points) and 5 s (bands at 60 k-points) on 4 vCPUs (AMD EPYC).", "Together these used 1.8 vCPU-minutes."]}}